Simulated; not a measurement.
{"formula": "RbAgSe4", "space_group": "P2_12_12_1", "property": "lattice thermal conductivity", "of": {"temperature_K": 300}, "method": {"name": "the phonons' Boltzmann equation with three-phonon, four-phonon and isotope scattering, and wave-like tunnelling between branches, on forces from r²SCAN+rVV10", "program": "The DFT code, phono3py 4.13 and FourPhonon 1.3, with our own scripts for the force constants", "known_error": "In our test of r²SCAN near 300 K on 7 crystals with such strongly damped phonons, it was typically a factor of 1.4 from the measured value, and mostly too low."}, "notes": ["The conductivity is a mean over directions, for the perfect lattice as it is at 0 K, whether or not that survives to this temperature.", "The force constants were fitted to the forces in 70 randomly displaced supercells, with Born charges found by perturbation theory with r²SCAN.", "The strongest bonds set the cubic forces' share, which says little of a loosely held atom.", "The carriers' medians are weighted by the heat that each mode carries, and that of the free path needn't be the product of the other two. These medians follow whichever modes still carry the heat, so more scattering can raise them.", "Branches are counted from the lowest at each wavevector.", "The phonons' mesh has 315 wavevectors, and a listed mode's share of the heat is that of all its equivalent wavevectors together. The modes nearest Γ also stand for the longer waves that the mesh misses, so their shares, and those of the lowest frequencies, depend on the mesh.", "Tunnelling between branches is in the conductivity, and is left out of the shares of the heat and of the medians.", "An element's sites are numbered in the order in which the structure lists them.", "Wavevectors q are in the reciprocal axes of the conventional cell.", "The remaining notes are on the crystal's structure and ground state.", "r²SCAN+rVV10 puts Cu's and Ag's filled d levels too high, so such a compound's gap is typically 0.6 to 1.1 eV too narrow, and can close."], "caution": "Some of these results are doubtful; see the notes after them.", "values": {"conductivity_W_per_m_K": 0.4, "conductivity_by_axis_W_per_m_K": {"a": 0.51, "b": 0.33, "c": 0.35}, "isotopically_pure_conductivity_W_per_m_K": 0.4, "conductivity_in_100_nm_grains_W_per_m_K": 0.35, "conductivity_by_axis_within_one_100_nm_grain_W_per_m_K": {"a": 0.46, "b": 0.29, "c": 0.3}, "frequency_below_which_heat_is_carried_in_100_nm_grains_cm-1": {"50%": 23, "90%": 55}, "percent_of_heat_by_the_lowest_three_branches_in_100_nm_grains": 65, "lattice_thermal_diffusivity_mm2_per_s": 0.28, "isochoric_heat_capacity_MJ_per_m3_K": 1.42, "heat_carriers": {"median_free_path_nm": 13, "median_speed_km_per_s": 1.3, "median_lifetime_ps": 8.9, "percent_of_heat_capacity_that_carries_half_the_heat": 0.56}, "frequency_below_which_heat_is_carried_cm-1": {"50%": 21, "90%": 50}, "percent_of_heat_by_frequency_cm-1": {"0 to 10": 12, "10 to 20": 35, "20 to 30": 29, "30 to 40": 10, "40 to 50": 5, "50 to 60": 3, "60 to 70": 2, "over 70": 4}, "percent_of_heat_by_branch": {"1": 23, "2": 24, "3": 23, "4": 4, "5": 5, "6": 2, "7 to 72": 18}, "modes_that_carry_the_most_heat": [{"branch": 3, "at": "q = (1/9, 0, 1/5)", "equivalent_wavevectors": 4, "frequency_cm-1": 22, "speed_km_per_s": 2.5, "lifetime_ps": 13, "percent_of_heat": 3.7}, {"branch": 3, "at": "q = (1/9, 0, 0)", "equivalent_wavevectors": 2, "frequency_cm-1": 20, "speed_km_per_s": 2.8, "lifetime_ps": 16, "percent_of_heat": 3.7}, {"branch": 3, "at": "q = (0, 1/7, 1/5)", "equivalent_wavevectors": 4, "frequency_cm-1": 18, "speed_km_per_s": 2.2, "lifetime_ps": 15, "percent_of_heat": 2.9}, {"branch": 2, "at": "q = (0, 0, 1/5)", "equivalent_wavevectors": 2, "frequency_cm-1": 8, "speed_km_per_s": 1.5, "lifetime_ps": 61, "percent_of_heat": 2.8}, {"branch": 2, "at": "q = (1/9, 1/7, 1/5)", "equivalent_wavevectors": 8, "frequency_cm-1": 16, "speed_km_per_s": 1.4, "lifetime_ps": 16, "percent_of_heat": 2.6}, {"branch": 3, "at": "q = (1/9, 1/7, 0)", "equivalent_wavevectors": 4, "frequency_cm-1": 23, "speed_km_per_s": 2.4, "lifetime_ps": 10, "percent_of_heat": 2.6}, {"branch": 3, "at": "q = (0, 0, 1/5)", "equivalent_wavevectors": 2, "frequency_cm-1": 12, "speed_km_per_s": 2.4, "lifetime_ps": 21, "percent_of_heat": 2.5}, {"branch": 3, "at": "q = (0, 1/7, 0)", "equivalent_wavevectors": 2, "frequency_cm-1": 13, "speed_km_per_s": 2.3, "lifetime_ps": 18, "percent_of_heat": 2.1}], "heat_capacity_weighted_anharmonic_linewidth_percent_of_frequency": 5.2, "cubic_forces_at_classical_thermal_displacements_percent_of_harmonic": 26, "four_phonon_percent_of_heat_carrying_phonons_scattering": 10, "tunnelling_percent_of_conductivity": 27}, "structure": {"cell": {"a": 5.765, "b": 8.852, "c": 13.274}, "sites": [["Rb", "4a", 0.1654, 0.055, 0.3388], ["Ag", "4a", 0.0353, 0.1349, 0.0661], ["Se", "4a", 0.0873, 0.5799, 0.9227], ["Se", "4a", 0.1301, 0.6825, 0.6153], ["Se", "4a", 0.135, 0.3626, 0.8168], ["Se", "4a", 0.1917, 0.8617, 0.1034]], "relaxed_in": "r²SCAN+rVV10", "starting_structure": "a measured one from the Crystallography Open Database"}, "ground_state": {"method": "r²SCAN+rVV10", "program": "dft", "energy_above_hull_meV_per_atom": 0, "magnetic_order": "none"}, "notes_on_the_results": {"notes": ["The conductivity would be 9% higher without four-phonon scattering, and unchanged in the relaxation-time approximation.", "Our own correction for the longest sound waves, which phono3py's mesh samples poorly, gives 12% of the conductivity.", "The grains' walls are taken to scatter every phonon. The conductivity in grains includes 0.11 W/(m K) of tunnelling, which was calculated again with the walls' scattering added to the modes' widths. The values by axis within one grain include tunnelling.", "Tunnelling isn't calculated again for the mean values without four-phonon scattering and with one isotope of each element, but is held at 0.11 W/(m K).", "By the fitted force constants, the lowest optical mode at Γ is 24 cm⁻¹, with 61% of its kinetic energy on Se (21% on Se1 and 19% on Se4), 22% on Ag and 17% on Rb; and the lowest mode of the waves that double the cell, at q = (0, 0, 1/2), is 16 cm⁻¹, moving the atoms mostly along a, with 63% of its kinetic energy on Se (17% on Se1 and 17% on Se4), 22% on Ag and 15% on Rb. Under 40 cm⁻¹ the fit can be off by tens of cm⁻¹, and can hide a weak instability. A mode can be low because its atoms are heavy, so these shares needn't show which atom is held most loosely.", "At 300 K its phonons are strongly damped. Heat then also shifts their frequencies, which is left out, and can change the value by a third or more.", "A separate calculation of its harmonic spectrum, by frozen waves, found no imaginary mode at its own wavevectors."]}, "run_times": {"this_property": ["Drawing of randomly displaced supercells: 3 s on 4 vCPUs (AMD EPYC).", "r²SCAN+rVV10 single point, 74 runs: from 13 s (72 atoms, 3 k-points) to 1.8 min (120 atoms, 2×2×2 k-mesh) on 16 vCPUs, summing to 44 min.", "r²SCAN DFPT permittivity and Born charges with their ground state (24 atoms, 36 k-points, further k-points of its own for the field's response): 2.2 min on 16 vCPUs (AMD EPYC).", "phono3py and FourPhonon, phonon Boltzmann transport with three-phonon scattering and randomly sampled four-phonon processes, after a fit of force constants to given forces (24 atoms, 315 three-phonon q-points): 7.2 min on 16 vCPUs (Intel Xeon).", "Together these used 14 vCPU-hours."]}}